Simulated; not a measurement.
{"material": "amorphous Al₅₃Y₄₇ oxynitride with 39% N", "nominal_atomic_percent": {"Al": 23.5, "N": 21.71, "O": 33.95, "Y": 20.84}, "how_its_cells_were_made": "The learned potential PET-MAD-S 1.6 cooled 6 melts of about 97 atoms (starting temperature 3400 to 4200 K) at 74 to 93 K/ps, with its pressure corrected to DFT's, to 45% of their starting temperature, and then to 300 K in a few ps. VASP, in r²SCAN+rVV10 without spin, then relaxed each glass's atoms and volume at 0 K. Springs kept the hot anions from pairing. So fast a quench leaves more disorder than a real glass has, and the composition may really crystallise or unmix.", "cell": "Number 5 of 6. One cell's values scatter about the glass's.", "atoms_in_the_cell": {"Al": 23, "N": 21, "O": 33, "Y": 20}, "structure": {"method": "A learned potential's quench, last relaxed in r²SCAN+rVV10 by our DFT code.", "cubic_cell_side_angstrom": 10.887, "positions_angstrom": {"Al": [[4.5, 1.0, 10.53], [5.15, 4.07, 10.06], [10.14, 6.48, 4.12], [7.79, 8.72, 9.09], [10.63, 4.8, 7.03], [6.53, 9.87, 6.29], [10.51, 7.15, 9.04], [10.54, 1.89, 5.77], [2.23, 4.83, 8.81], [0.9, 5.22, 1.71], [0.41, 0.43, 3.58], [1.89, 10.3, 5.72], [5.24, 2.02, 7.66], [10.11, 7.19, 0.98], [7.95, 2.97, 7.12], [4.45, 10.1, 7.85], [7.19, 10.29, 0.78], [7.52, 0.22, 8.32], [1.91, 0.2, 0.72], [3.18, 5.64, 3.5], [2.35, 3.1, 0.05], [3.42, 6.14, 0.41], [0.79, 4.11, 4.68]], "N": [[2.71, 10.08, 7.38], [3.21, 5.51, 7.44], [2.38, 6.27, 1.94], [2.58, 4.11, 4.3], [7.93, 10.36, 10.01], [3.1, 1.56, 0.71], [5.87, 0.31, 7.44], [9.49, 2.32, 0.12], [5.2, 2.31, 9.48], [0.15, 5.75, 5.56], [8.58, 7.26, 4.76], [6.42, 4.06, 0.58], [0.09, 2.25, 3.99], [0.54, 5.62, 8.52], [0.43, 0.41, 6.44], [2.24, 0.02, 3.96], [8.92, 4.45, 7.54], [8.02, 9.51, 7.38], [10.3, 5.39, 0.6], [3.35, 4.57, 10.37], [6.68, 10.09, 4.48]], "O": [[1.36, 3.51, 1.46], [5.81, 0.56, 0.82], [8.44, 7.67, 1.09], [0.5, 0.38, 1.79], [4.97, 5.44, 3.73], [1.07, 8.76, 5.21], [3.28, 7.42, 9.97], [5.16, 8.72, 6.77], [4.19, 10.3, 9.67], [3.06, 7.02, 4.66], [8.01, 1.89, 8.52], [2.49, 9.46, 0.91], [4.18, 8.74, 2.99], [3.61, 2.36, 7.03], [8.77, 1.92, 5.92], [0.03, 8.08, 10.53], [1.43, 3.15, 9.36], [1.1, 0.2, 9.97], [4.82, 2.06, 3.33], [6.24, 3.14, 6.67], [8.72, 7.17, 8.93], [7.91, 2.88, 3.0], [6.4, 9.14, 1.79], [5.06, 6.61, 0.88], [5.86, 6.15, 6.29], [5.99, 5.31, 9.11], [6.24, 8.07, 9.66], [0.53, 3.27, 6.5], [9.81, 10.4, 4.11], [8.43, 0.03, 1.85], [10.62, 7.61, 2.7], [0.3, 8.31, 7.87], [10.79, 4.96, 3.23]], "Y": [[5.23, 7.53, 4.61], [4.63, 8.7, 0.52], [5.01, 10.71, 3.11], [2.03, 8.51, 3.08], [7.94, 6.32, 6.76], [10.14, 4.0, 9.73], [1.87, 9.09, 9.43], [4.83, 6.84, 8.21], [9.87, 3.21, 2.11], [6.0, 3.78, 2.71], [8.11, 0.99, 4.03], [10.02, 9.42, 6.22], [2.63, 2.22, 3.1], [1.71, 7.01, 6.49], [7.02, 6.25, 0.0], [9.94, 0.23, 0.08], [8.37, 8.78, 3.06], [1.84, 1.4, 7.92], [7.27, 2.18, 10.71], [4.29, 4.28, 5.96]]}}, "density": {"method": "The volume that VASP's r²SCAN+rVV10 gave after the learned potential's quench.", "known_error": "It was 4% from the measured density (root mean square) in 45 oxide glasses and dense films.", "g_per_cm3": 4.15}, "thermal_conductivity": {"method": "Calculated by the harmonic theory of Allen and Feldman, in r²SCAN+rVV10 without spin, by our plane-wave PAW DFT code. That relaxed the cell's atoms again at its volume, to 0.003 eV/Å, and found its force constants by perturbation theory, at 500 eV and Γ. They were interpolated to 4×4×4 wavevectors, with the long-ranged forces of the Born charges. A mode's diffusivity sums its couplings to the others by the heat flux, and we gave that sum's delta function a Gaussian's standard deviation of 1.3 meV, which is four spacings of the lower half of the modes. The modes have Bose–Einstein statistics, and the structure is frozen at every temperature. Anharmonicity, the long free paths of sound waves, any electrons' heat and a film's interfaces are left out.", "known_error": "It usually reads low, and it failed its check on films. For about 55 bulk oxide glasses at room temperature, it gave a median 0.8 of the measured value, and 0.65 to 1.1 for eight in ten. About a quarter of those were measured as diffusivities, which we multiplied by our own heat capacities. For 19 oxide and nitride films the median was 0.8 too, but that range was 0.5 to 1.6, and it predicted the changes between one laboratory's films no better than assuming none. In–Zn and In–Ga–Zn oxides read 0.45 to 0.75, and no oxide of Hf or Zr could be checked. Other temperatures are nearly unchecked, and the cold values can be much lower still, as Si₃N₄'s was at 100 K.", "at_300_k_w_per_m_k": 0.891, "along_x_y_and_z_at_300_k_w_per_m_k": [0.918, 0.886, 0.87], "by_temperature_w_per_m_k": {"100 K": 0.415, "150 K": 0.594, "200 K": 0.726, "250 K": 0.822, "300 K": 0.891, "400 K": 0.979, "500 K": 1.03, "600 K": 1.06}}, "dielectric_response": {"method": "Perturbation theory in r²SCAN+rVV10 by our DFT code, on a shifted 2×2×2 mesh, with the ions' part from the harmonic modes at Γ. One soft mode can dominate that part in a cell.", "known_error": "These weren't themselves checked against measurements. In 356 oxide cells both constants were a median 2% above those of a method in VASP, whose static constant erred by about 25% against measured oxides. That one was 1.6 to 1.8 times too high for five of nine films with much La or Zr, and only 0.4 to 0.6 of the four highest measured constants, those of Nb₂O₅, SrTa₂O₆, LaLuO₃ and a bismuth borate.", "electronic_dielectric_constant": 4.09, "static_dielectric_constant": 13.8, "mean_born_charges_e": {"Al": 2.52, "N": -2.62, "O": -2.27, "Y": 3.6}}, "run_times": ["r²SCAN+rVV10 relaxation, perturbation theory with a field and Allen–Feldman sums in our DFT code (97 atoms): 484 s on 16 vCPUs (AMD EPYC)."]}